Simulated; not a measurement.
{"formula": "SrEuMgWO6", "space_group": "F-43m", "property": "magnetocrystalline anisotropy and orbital moments", "method": {"name": "r²SCAN with spin–orbit coupling, by second variation with a local stand-in for r²SCAN's exchange–correlation kernel in the spins' response", "program": "dft", "known_error": "On insulators of Gd and Eu in our tests, the results that passed our checks missed the measured anisotropy by up to 0.4 meV for each such atom."}, "notes": ["The finest k-mesh has 125 points, with 78 empty bands and a smearing of 0.05 eV.", "No self-consistent runs were made, and second variation alone can be far off for an f shell.", "By its cubic symmetry the crystal has no anisotropy of second order.", "The remaining notes are on the crystal's structure and ground state.", "r²SCAN can make the volume of a compound of divalent Eu 5% too small.", "r²SCAN puts europium's filled 4f states too high, so the real gap may be much wider than r²SCAN's.", "The ground state's two gaps alone don't show whether spin–orbit coupling has inverted the bands.", "With spin–orbit coupling a gap in r²SCAN is usually too narrow, unless the bands are inverted, so it needn't be nearer the real one than the gap without.", "r²SCAN can choose the wrong magnetic order, or give one to a crystal that really has none."], "values": {"anisotropy_constant_MJ_per_m3": null}, "structure": {"cell": {"a": 7.896}, "sites": [["Sr", "4a", 0, 0, 0], ["Eu", "4b", 0.5, 0.5, 0.5], ["Mg", "4c", 0.25, 0.25, 0.25], ["W", "4d", 0.75, 0.75, 0.75], ["O", "24g", 0.5072, 0.25, 0.25]], "relaxed_in": "r²SCAN", "starting_structure": "a calculated one from the Materials Project"}, "ground_state": {"method": "r²SCAN", "program": "dft", "energy_above_hull_meV_per_atom": 16, "magnetic_order": "ferromagnetic"}, "notes_on_the_results": {"notes": ["None of the figures below is given as a value, since in r²SCAN Eu's f shell has an orbital moment of 0.17 μB against its spin, so it isn't just half filled, and semilocal functionals misjudge f levels that lie so near the Fermi level.", "Spin–orbit coupling is added to the collinear state by second variation. In r²SCAN the spin moments within atomic spheres are Eu 6.76, W 0.06 μB. The net spin moment gives μ₀M = 0.66 T. Without spin–orbit coupling, and on a rough k-mesh, the gap is about 0.4 eV.", "Orbital moments within atomic spheres, in second variation, with the spins along a, and positive where parallel to the atom's spin: Eu −0.174; W −0.008 μB."]}, "run_times": {"this_property": ["r²SCAN single point with force-theorem magnetic anisotropy (10 atoms, 5×5×5 k-mesh, spin-polarised): 50 s on 4 vCPUs (Intel Xeon)."]}}